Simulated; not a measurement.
{"material": "amorphous SiO₂/largely crystalline HfO₂ with an oxide layer of 75% Ta and 25% Sn", "family": "dipole layers between amorphous silica and largely crystalline hafnia", "design": {"dopant": "Ta", "codopant": "Sn", "share": 25}, "added_cations_1e14_per_cm2": {"Sn": 1.81, "Ta": 5.44}, "method": "Learned potentials made this structure. NEP89 quenched the two films, and PET-MAD relaxed them, and then, with every mass set to 25 u, melted the middle of the stack at 5000 K, held it at 3200 K for 4.5 ps, cooled it to 1400 K in 9 ps and then to 100 K, and relaxed it. r²SCAN at 500 eV (PAW, Γ point, dipole correction) then relaxed it for up to 12 steps, towards 0.12 eV/Å. Atoms tagged 0 stayed where the potentials put them, and those tagged 2 moved as one body. The undoped stacks' and crystalline oxides' values were calculated beforehand in the DFT code, with the same PAW files. A threshold shift is the vacuum step of a blank, which is the same stack with a layer of HfO₂, less this stack's.", "check_against_measurements": "This method missed its check: for six elements, differences between mean shifts were 0.32 V off, where 0.25 was allowed and predicting no change gives 0.44. That supports a large change's direction, and not its size. The other quantities are unchecked. No measured shift was compared for Sn.", "limits": "There is no silicon channel, gate metal or fixed charge, and the layer was put at the interface by hand. The potentials have no explicit long-range electrostatics. PET-MAD's energies favour large dipoles more than r²SCAN's do, so it probably exaggerates differences between layers. The slab's free faces can set its gap. The melt's height is fixed by an assumed volume for each oxide, which the added thickness mostly repeats.", "note": "This is one small glass. Its step scatters from glass to glass by 0.6 to 1.2 V, depending on the layer, so only the mean of many is a prediction. A state's shares are as the DFT code divides it among the atoms, and another division would give other shares.", "zero_of_the_shifts": "The blank only adds HfO₂ to HfO₂, which should shift nothing, yet its vacuum step lies 0.26 ± 0.05 V from that of the stack with no layer, for an unknown cause. So the zero of these shifts is unsure by about that much, and those from the blank were mostly more negative than the measured ones. This layer's mean shift is negative from the blank and positive from the stack with no layer, so the calculation doesn't show which way it moves a threshold.", "threshold_shift_of_all_cells_V": {"mean": -0.155, "standard_error": 0.073, "cells": 118, "mean_from_the_stack_with_no_layer": 0.145}, "r2SCAN": {"vacuum_step_hafnia_less_silica_eV": -1.126, "slab_gap_eV": 2.996, "highest_filled_state_shares": {"O": 0.96, "Si": 0.0, "Hf": 0.04, "Ta": 0.0, "Sn": 0.0}, "lowest_empty_state_shares": {"O": 0.52, "Si": 0.02, "Hf": 0.02, "Ta": 0.17, "Sn": 0.28}, "threshold_shift_V": -0.798, "largest_force_left_eV_per_angstrom": 0.078, "dopants": {"Sn": {"effective_coordination_number": 4.73, "oxygen_bond_angstrom": 2.011, "share_of_its_oxygens_on_Si": 0.44, "share_of_its_oxygens_on_Hf": 0.33}, "Ta": {"effective_coordination_number": 4.93, "oxygen_bond_angstrom": 1.942, "share_of_its_oxygens_on_Si": 0.04, "share_of_its_oxygens_on_Hf": 0.75}}, "Si_O_Si_bridges": 45, "oxygens_on_one_Si": 6, "O_O_bonds": 0}, "structure_from_the_learned_potentials": {"cell_angstrom": [10.5, 10.5, 30.0], "elements": "O O O O O Si O Si O O O O Si O Si O Si O Si O O O O Si O Si Si Si O Si O O O Si O Si Si O Si Si O O Si O O Si O Si O O O O O O O Si Si O O O O Si O O O O O O Si O O Si O O O O Hf O Hf Hf Hf Hf O O O O O O O Hf O O O O O O Hf O Hf Hf O O O O O O Hf O O O O Hf O Hf O O O Hf O Hf O O O O Hf O O O O O Hf Hf Hf O O Hf Hf O O Hf O Hf Hf Hf Ta O O O O Ta O Sn O O O O Ta Sn Ta O O O O O Ta O Ta O O O O", "tags": "111010001010100110011111111010010001111111010010001100111010000001000010112111222221212221211121221211112122112121212222221122122212111112112112111111111111111111111111111", "positions_angstrom": [[4.649, 1.731, 10.529], [2.435, 7.692, 10.029], [3.947, 3.745, 12.192], [7.817, 4.798, 8.189], [0.116, 4.003, 12.608], [1.522, 1.25, 6.438], [5.402, 3.393, 7.932], [4.64, 0.647, 6.57], [5.691, 9.871, 13.137], [2.52, 8.545, 5.618], [4.179, 4.776, 9.925], [1.077, 5.396, 6.919], [4.511, 0.354, 9.653], [9.558, 6.74, 8.15], [8.636, 4.002, 7.033], [9.47, 0.977, 9.551], [2.06, 6.714, 11.235], [3.071, 0.876, 6.324], [10.462, 2.067, 8.792], [3.468, 0.372, 14.474], [0.966, 7.444, 12.181], [7.589, 6.68, 10.005], [5.243, 1.845, 13.236], [0.242, 4.253, 10.956], [9.16, 1.66, 12.124], [0.287, 8.836, 12.693], [5.12, 0.49, 14.124], [1.106, 8.886, 6.336], [5.952, 5.446, 11.75], [4.436, 5.568, 5.937], [0.708, 10.421, 5.876], [0.567, 2.921, 10.069], [4.964, 9.688, 5.936], [10.241, 6.297, 6.731], [1.336, 2.779, 5.833], [6.35, 9.491, 11.695], [4.407, 5.108, 11.479], [7.652, 10.315, 11.226], [4.186, 2.173, 12.026], [9.135, 0.428, 11.057], [1.454, 5.31, 10.739], [9.47, 4.948, 10.214], [2.011, 4.146, 6.465], [6.664, 7.956, 11.995], [1.316, 8.785, 7.962], [4.153, 4.334, 8.417], [7.931, 3.716, 14.23], [5.995, 3.208, 6.408], [0.04, 7.7, 5.953], [4.352, 5.691, 7.558], [10.168, 9.737, 11.488], [9.662, 8.379, 13.771], [7.597, 3.036, 6.302], [9.241, 5.176, 6.064], [3.013, 10.222, 9.521], [2.102, 0.673, 13.524], [7.166, 6.502, 11.565], [9.753, 3.099, 7.774], [0.265, 5.557, 14.994], [5.626, 4.54, 5.543], [3.855, 8.33, 7.857], [4.02, 8.399, 6.228], [4.667, 7.1, 5.492], [5.421, 1.825, 5.804], [1.115, 1.322, 7.984], [5.32, 9.704, 10.468], [2.792, 3.655, 7.818], [5.012, 0.698, 8.154], [2.661, 8.774, 8.88], [3.067, 4.83, 5.423], [3.458, 6.326, 11.981], [8.626, 5.834, 9.119], [2.905, 6.071, 16.359], [7.512, 4.936, 17.791], [2.19, 2.065, 24.575], [0.762, 2.387, 19.298], [4.874, 1.827, 19.377], [5.717, 5.566, 20.929], [7.44, 8.463, 24.148], [2.188, 5.876, 23.053], [0.44, 8.464, 24.151], [0.44, 3.212, 24.15], [7.44, 6.99, 22.76], [5.344, 0.506, 20.864], [0.439, 9.714, 22.566], [7.823, 6.176, 15.539], [0.44, 1.741, 22.761], [5.691, 7.318, 24.574], [0.44, 4.464, 22.568], [3.661, 0.36, 16.741], [9.188, 9.757, 24.522], [5.688, 7.132, 17.166], [2.048, 5.578, 20.921], [3.771, 0.176, 18.76], [9.189, 2.065, 24.574], [6.44, 3.111, 19.858], [3.94, 8.463, 24.152], [7.439, 1.74, 22.76], [3.904, 4.917, 20.377], [5.689, 5.876, 23.052], [10.052, 2.829, 15.568], [3.56, 3.06, 20.176], [4.161, 2.447, 17.387], [9.693, 0.1, 16.419], [2.189, 7.316, 24.577], [1.881, 7.112, 18.469], [5.689, 0.627, 23.05], [9.19, 7.316, 24.576], [7.461, 6.875, 19.406], [8.035, 0.903, 14.615], [3.938, 4.462, 22.569], [0.297, 3.913, 20.416], [7.439, 9.714, 22.565], [0.376, 1.785, 17.401], [3.938, 9.713, 22.567], [2.265, 0.501, 20.961], [2.187, 9.758, 24.525], [2.189, 0.628, 23.051], [0.44, 6.991, 22.762], [9.19, 0.628, 23.049], [5.689, 2.067, 24.575], [5.689, 4.508, 24.527], [7.091, 2.538, 16.485], [9.412, 5.8, 20.925], [7.439, 3.212, 24.151], [3.94, 1.74, 22.762], [0.354, 5.202, 18.924], [3.939, 6.989, 22.764], [7.437, 4.463, 22.567], [2.186, 4.507, 24.528], [7.522, 4.966, 20.215], [9.19, 5.877, 23.052], [7.911, 1.626, 19.818], [8.001, 8.945, 17.237], [4.235, 7.87, 19.489], [0.63, 6.988, 20.118], [3.717, 9.561, 20.488], [9.189, 4.506, 24.524], [1.856, 8.532, 20.671], [7.634, 0.588, 16.733], [5.69, 9.758, 24.524], [0.535, 10.176, 20.38], [0.891, 6.016, 17.056], [3.94, 3.212, 24.152], [10.109, 8.996, 17.406], [3.558, 8.86, 16.805], [8.392, 6.025, 12.486], [8.886, 1.639, 18.125], [1.475, 9.712, 13.347], [3.511, 4.115, 16.626], [0.77, 8.141, 16.308], [9.215, 6.507, 14.164], [0.899, 1.709, 13.867], [5.595, 0.377, 15.682], [2.831, 1.311, 12.227], [1.537, 3.938, 16.924], [3.842, 7.282, 17.714], [1.085, 3.727, 14.459], [9.041, 2.217, 13.947], [1.939, 1.125, 16.419], [10.016, 8.535, 19.462], [9.533, 6.919, 17.448], [8.896, 3.359, 20.351], [0.708, 10.376, 18.368], [7.079, 4.269, 15.988], [4.021, 5.15, 18.367], [7.548, 7.02, 17.601], [5.277, 4.544, 15.816], [3.004, 3.678, 14.801], [9.247, 0.543, 20.884], [6.56, 0.758, 18.481]]}, "structure_after_r2SCAN": {"cell_angstrom": [10.5, 10.5, 30.0], "elements": "O O O O O Si O Si O O O O Si O Si O Si O Si O O O O Si O Si Si Si O Si O O O Si O Si Si O Si Si O O Si O O Si O Si O O O O O O O Si Si O O O O Si O O O O O O Si O O Si O O O O Hf O Hf Hf Hf Hf O O O O O O O Hf O O O O O O Hf O Hf Hf O O O O O O Hf O O O O Hf O Hf O O O Hf O Hf O O O O Hf O O O O O Hf Hf Hf O O Hf Hf O O Hf O Hf Hf Hf Ta O O O O Ta O Sn O O O O Ta Sn Ta O O O O O Ta O Ta O O O O", "tags": "111010001010100110011111111010010001111111010010001100111010000001000010112111222221212221211121221211112122112121212222221122122212111112112112111111111111111111111111111", "positions_angstrom": [[4.617, 1.8, 10.434], [2.444, 7.679, 10.012], [3.897, 3.787, 12.122], [7.817, 4.798, 8.189], [0.021, 4.018, 12.581], [1.522, 1.25, 6.438], [5.402, 3.393, 7.932], [4.64, 0.647, 6.57], [5.722, 9.92, 13.115], [2.52, 8.545, 5.618], [4.168, 4.837, 9.904], [1.077, 5.396, 6.919], [4.478, 0.382, 9.635], [9.558, 6.74, 8.15], [8.636, 4.002, 7.033], [9.427, 0.99, 9.475], [2.049, 6.743, 11.242], [3.071, 0.876, 6.324], [10.462, 2.067, 8.792], [3.466, 0.492, 14.354], [0.962, 7.526, 12.153], [7.557, 6.699, 9.944], [5.25, 1.905, 13.096], [0.219, 4.261, 10.944], [9.114, 1.748, 11.985], [0.287, 8.94, 12.618], [5.119, 0.584, 14.021], [1.106, 8.886, 6.336], [5.947, 5.462, 11.726], [4.436, 5.568, 5.937], [0.708, 10.421, 5.876], [0.562, 2.927, 10.067], [4.964, 9.688, 5.936], [10.241, 6.297, 6.731], [1.336, 2.779, 5.833], [6.342, 9.522, 11.663], [4.393, 5.156, 11.461], [7.653, 10.311, 11.175], [4.154, 2.231, 11.926], [9.111, 0.469, 10.986], [1.427, 5.331, 10.782], [9.454, 4.945, 10.198], [2.011, 4.146, 6.465], [6.597, 7.976, 11.939], [1.316, 8.785, 7.962], [4.153, 4.334, 8.417], [7.879, 3.921, 14.049], [5.995, 3.208, 6.408], [0.04, 7.7, 5.953], [4.352, 5.691, 7.558], [10.202, 9.83, 11.393], [9.599, 8.529, 13.642], [7.597, 3.036, 6.302], [9.241, 5.176, 6.064], [2.99, 10.232, 9.509], [2.08, 0.778, 13.433], [7.134, 6.542, 11.501], [9.753, 3.099, 7.774], [0.241, 5.712, 14.824], [5.626, 4.54, 5.543], [3.855, 8.33, 7.857], [4.02, 8.399, 6.228], [4.667, 7.1, 5.492], [5.421, 1.825, 5.804], [1.115, 1.322, 7.984], [5.284, 9.756, 10.471], [2.792, 3.655, 7.818], [5.012, 0.698, 8.154], [2.661, 8.774, 8.88], [3.067, 4.83, 5.423], [3.448, 6.365, 11.987], [8.626, 5.834, 9.119], [2.876, 6.315, 16.146], [7.459, 5.171, 17.582], [2.12, 2.33, 24.349], [0.702, 2.635, 19.099], [4.817, 2.101, 19.196], [5.655, 5.835, 20.707], [7.37, 8.728, 23.922], [2.119, 6.141, 22.827], [0.37, 8.729, 23.925], [0.37, 3.477, 23.924], [7.37, 7.254, 22.534], [5.272, 0.771, 20.665], [0.369, 9.979, 22.34], [7.744, 6.394, 15.336], [0.371, 2.006, 22.534], [5.621, 7.582, 24.348], [0.37, 4.729, 22.342], [3.628, 0.622, 16.585], [9.118, 10.022, 24.295], [5.637, 7.389, 16.945], [1.971, 5.831, 20.696], [3.732, 0.433, 18.576], [9.119, 2.33, 24.348], [6.385, 3.371, 19.652], [3.871, 8.727, 23.925], [7.369, 2.005, 22.534], [3.839, 5.203, 20.167], [5.619, 6.141, 22.826], [9.98, 3.004, 15.417], [3.503, 3.35, 19.954], [4.151, 2.703, 17.199], [9.67, 0.327, 16.205], [2.12, 7.581, 24.35], [1.834, 7.364, 18.254], [5.619, 0.892, 22.824], [9.12, 7.58, 24.35], [7.416, 7.119, 19.174], [7.984, 1.129, 14.453], [3.868, 4.727, 22.343], [0.248, 4.18, 20.194], [7.369, 9.978, 22.338], [0.333, 1.988, 17.224], [3.868, 9.977, 22.341], [2.197, 0.75, 20.732], [2.117, 10.022, 24.298], [2.119, 0.892, 22.825], [0.37, 7.255, 22.535], [9.12, 0.893, 22.823], [5.62, 2.332, 24.349], [5.619, 4.773, 24.3], [7.014, 2.756, 16.293], [9.362, 6.064, 20.694], [7.37, 3.477, 23.925], [3.87, 2.005, 22.535], [0.306, 5.445, 18.683], [3.869, 7.254, 22.538], [7.368, 4.728, 22.341], [2.117, 4.772, 24.301], [7.458, 5.219, 20.005], [9.12, 6.142, 22.825], [7.86, 1.886, 19.617], [7.965, 9.183, 17.037], [4.183, 8.115, 19.28], [0.57, 7.244, 19.897], [3.659, 9.808, 20.282], [9.119, 4.771, 24.298], [1.794, 8.782, 20.452], [7.6, 0.804, 16.564], [5.62, 10.023, 24.297], [0.47, 10.424, 20.159], [0.861, 6.258, 16.839], [3.87, 3.477, 23.926], [10.089, 9.226, 17.175], [3.491, 9.123, 16.612], [8.421, 6.13, 12.361], [8.85, 1.851, 17.931], [1.458, 9.812, 13.296], [3.51, 4.375, 16.428], [0.75, 8.376, 16.073], [9.195, 6.66, 14.034], [0.907, 1.835, 13.767], [5.578, 0.553, 15.577], [2.81, 1.355, 12.11], [1.503, 4.163, 16.661], [3.798, 7.548, 17.503], [1.074, 3.832, 14.412], [8.999, 2.432, 13.766], [1.925, 1.413, 16.224], [9.962, 8.778, 19.219], [9.487, 7.154, 17.17], [8.847, 3.627, 20.112], [0.697, 10.603, 18.148], [7.023, 4.481, 15.794], [3.965, 5.408, 18.156], [7.501, 7.266, 17.371], [5.228, 4.794, 15.588], [3.003, 3.895, 14.606], [9.198, 0.808, 20.667], [6.517, 1.012, 18.301]]}, "run_times": ["melt and quench of 2 cells with the learned potential PET-MAD, 64 runs (171 atoms): 2,475 to 5,397 s each on 4 vCPUs (AMD EPYC, Intel Xeon).", "r²SCAN relaxation, 128 runs (171 atoms): 139 to 2,448 s each on 16 vCPUs (AMD EPYC, Intel Xeon).", "HSE06 single point, 4 runs (171 atoms): 484 to 1,053 s each on 16 vCPUs (AMD EPYC, Intel Xeon)."]}